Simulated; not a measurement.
{"formula": "C16H14N4O2S", "space_group": "P-1", "property": "refractive index and optical absorption", "method": {"name": "r²SCAN+rVV10 by independent particles, moved to HSE06's gap, without excitons, local fields, phonons or spin–orbit coupling", "program": "dft", "known_error": "In our tests on three crystals of molecules or rare-gas atoms the refractive index was 6 to 9% too high, partly because their relaxed cells are denser than the measured ones."}, "notes": ["Local fields, which are strong in a molecule or a molecular ion, would lower the index most along its bonds, and can halve the birefringence, though they hardly changed a carbonate's.", "The onsets rest on HSE06's gap, which is too narrow in such crystals, and leave out excitons, which lower a real edge and so take back much of that error, or reverse it. In our two tests, that gap lay 0.3 and 0.4 eV above the measured edge of absorption.", "Coordinates of k are in the reciprocal axes of the conventional cell.", "The remaining notes are on the crystal's structure and ground state.", "In a crystal of molecules, the gap in r²SCAN+rVV10 was typically 35 to 45% narrower than by G₀W₀ in our tests."], "caution": "The crystal's structure or ground state is in some doubt; see the notes after the results.", "values": {"refractive_index_at_long_wavelengths": 1.85, "electronic_permittivity": 3.43, "refractive_index_at_589_nm": 1.92, "refractive_index_at_589_nm_by_polarisation": {"at 11° from a": 1.59, "nearly perpendicular to the ac plane": 1.97, "at 7° from c": 2.14}, "birefringence_at_long_wavelengths": 0.463, "birefringence_at_589_nm": 0.55, "abbe_number": 17, "onset_of_direct_absorption_at_1_per_μm_eV": 3.63, "onset_above_band_gap_eV": 0.05, "onset_of_direct_absorption_at_10_per_μm_eV": 3.71, "direct_absorption_at_589_nm_per_μm": 0, "efficiency_of_an_ideal_solar_cell_0.5_μm_thick_by_direct_absorption_percent": 0.8}, "structure": {"cell": {"a": 6.71, "b": 7.667, "c": 14.021, "alpha": 97.39, "beta": 101.31, "gamma": 98.54}, "sites": [["C", "2i", 0.1147, 0.2066, 0.474], ["C", "2i", 0.1191, 0.8916, 0.1704], ["C", "2i", 0.2008, 0.3486, 0.3333], ["C", "2i", 0.1929, 0.3672, 0.4326], ["C", "2i", 0.2594, 0.5478, 0.0448], ["C", "2i", 0.2734, 0.4955, 0.2936], ["C", "2i", 0.2565, 0.5362, 0.4908], ["C", "2i", 0.2512, 0.5144, 0.8673], ["C", "2i", 0.265, 0.6269, 0.9563], ["C", "2i", 0.2797, 0.6248, 0.1418], ["C", "2i", 0.2582, 0.5848, 0.7817], ["C", "2i", 0.2886, 0.8116, 0.9571], ["C", "2i", 0.2806, 0.7685, 0.7829], ["C", "2i", 0.2965, 0.8813, 0.871], ["C", "2i", 0.3323, 0.6836, 0.4522], ["C", "2i", 0.3437, 0.6627, 0.3537], ["H", "2i", 0.035, 0.8632, 0.5709], ["H", "2i", 0.023, 0.8283, 0.0988], ["H", "2i", 0.0282, 0.8771, 0.2266], ["H", "2i", 0.0994, 0.2417, 0.5497], ["H", "2i", 0.1462, 0.2207, 0.286], ["H", "2i", 0.1727, 0.0318, 0.1683], ["H", "2i", 0.2201, 0.1108, 0.4725], ["H", "2i", 0.2397, 0.372, 0.8664], ["H", "2i", 0.2487, 0.5524, 0.5679], ["H", "2i", 0.2479, 0.4941, 0.7141], ["H", "2i", 0.3034, 0.9026, 0.0249], ["H", "2i", 0.2878, 0.8236, 0.716], ["H", "2i", 0.3163, 1.0249, 0.8732], ["H", "2i", 0.3853, 0.8132, 0.4985], ["O", "2i", 0.3469, 0.1845, 0.7099], ["O", "2i", 0.4208, 1.0064, 0.3508], ["N", "2i", 0.2419, 0.3282, 0.1307], ["N", "2i", 0.2348, 0.3668, 0.043], ["N", "2i", 0.2679, 0.4843, 0.1927], ["N", "2i", 0.2995, 0.8001, 0.1887], ["S", "2i", 0.4499, 0.8394, 0.3011]], "relaxed_in": "r²SCAN+rVV10", "starting_structure": "a measured one from the Crystallography Open Database"}, "ground_state": {"method": "r²SCAN+rVV10", "program": "dft", "energy_above_hull_meV_per_atom": 274, "magnetic_order": "none"}, "notes_on_the_results": {"notes": ["Every transition is moved up by 0.70 eV, which makes the least direct gap 3.59 eV, as in HSE06. The band gap in HSE06 is 3.57 eV, and without phonons nothing is absorbed between the two.", "The transition across r²SCAN+rVV10's least direct gap, at the zone-boundary point k = (0.5, 0, −0.5), is forbidden or nearly so: its Kane energy 2|p|²/m is under 0.01 eV. The first transition at that point whose mean Kane energy is 1 eV or more lies 1.02 eV higher.", "Some polarisation reaches 1 per μm at 3.60 eV, and each has done so by 4.27 eV. But they don't all reach it at once until 4.69 eV.", "Up to 11 eV, the mean ε₂, smoothed by 0.1 eV, has 6 peaks, of which the lowest in energy and the most prominent are 0.82 at 3.8 eV, 4.8 at 4.9 eV, 3.0 at 6.1 eV and 1.5 at 7.0 eV.", "The remaining notes are on the crystal's structure and ground state.", "Its volume ends 7% smaller and its cell's a ends 6% shorter than in the measured structure from which it began. The calculation leaves out thermal and zero-point expansion."]}, "run_times": {"this_property": ["HSE06 single point with band energies (74 atoms, 18 k-points, bands at 6 k-points): 78 s on 32 vCPUs (Intel Xeon).", "r²SCAN+rVV10 single point with independent-particle optics (74 atoms, 24 k-points, 12-point k-mesh for the optics, 288 bands, k·p interpolation between the k-points): 87 s on 16 vCPUs (Intel Xeon).", "r²SCAN+rVV10 single point with independent-particle optics (74 atoms, 24 k-points, 1 k-point for the optics, 102 empty bands): 49 s on 16 vCPUs (Intel Xeon).", "Together these used 78 vCPU-minutes."]}}